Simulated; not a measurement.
{"formula": "CaIr2Al2", "space_group": "P4/mbm", "property": "Bader charges", "method": {"name": "r²SCAN, with Bader's analysis of the density", "program": "our DFT code", "known_error": "In our tests on over 100 crystals, our DFT code's and VASP's mean charges of an element differed by 0.01 e in the median, and by about 0.3 e at most, in perchlorates, where our DFT code's match a calculation with all the electrons."}, "notes": ["A Bader charge is not an oxidation state: in a salt it's usually smaller, and in an alloy it also counts how the atoms share the space.", "Our own script averages the atoms' charges, and gives any maximum of the density on a bond between two like atoms of a non-metal or metalloid to those atoms.", "Electrons between the atoms, as in an electride, count as an atom's unless the density has a maximum there.", "The values leave out spin–orbit coupling."], "caution": "The crystal's structure or ground state is in some doubt; see the notes after the results.", "structure": {"cell": {"a": 7.496, "c": 2.881}, "sites": [["Ca", "2a", 0, 0, 0], ["Ir", "4g", 0.1517, 0.6517, 0], ["Al", "4h", 0.3602, 0.8602, 0.5]], "relaxed_in": "r²SCAN", "starting_structure": "a calculated one from the Alexandria database"}, "values": {"mean_charges_e": {"Ca": 1.29, "Ir": -2.61, "Al": 1.97}, "mean_basin_volumes_Å3": {"Ca": 12.3, "Ir": 28.1, "Al": 6.2}}, "ground_state": {"method": "r²SCAN", "program": "our DFT code", "energy_above_hull_meV_per_atom": 66, "magnetic_order": "none"}, "notes_on_the_results": {"notes": ["The remaining notes are on the crystal's structure and ground state.", "Another structure of this formula, one from OQMD in space group P4/nmm, lies 34 meV per atom below the crystal."]}, "run_times": {"this_property": ["Our DFT code, r²SCAN single point with Bader charges (10 atoms, 550 k-points): 35 s on 4 vCPUs (Intel Xeon)."]}}